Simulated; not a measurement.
{"formula": "Ca2NiCoO6", "space_group": "I4/m", "property": "optical response and colour of a metal", "method": {"name": "r²SCAN+U (U = 2.4 eV on Ni and 2.3 eV on Co)", "program": "dft", "known_error": "In our tests on 21 metals, its reflectance near 633 nm missed the measured one by 4 percentage points in the median, but by 19 to 28 in copper, TiN and AuAl₂, and in an earlier test by 38 in VN."}, "notes": ["The spectrum is that of independent particles, without local fields or spin–orbit coupling. The free electrons' damping isn't calculated, but taken as 0.1 eV. The transitions between bands are smeared by 0.1 eV, and their lifetimes, which would smooth peaks and dips, are left out.", "A reflectance is a flat surface's at normal incidence, and the colour is that of its mirror reflection in daylight. They and ε are means over polarisations. The film is free-standing and has that mean ε, and the sunlight is AM1.5G. The sphere is far smaller than the wavelength, and a value for a range is a mean over photon energy.", "These are the figures of the magnetic order that is given, and can change much with that order. The plasma energy and colour can be far off if the moments are false.", "The lowest plasmon is taken as the first energy at which ε₁ rises through zero with an ε₂ under 2, or under 5 if that zero is sharp. The strongest peak of energy loss can lie far higher.", "The remaining notes are on the crystal's structure and ground state.", "r²SCAN+U can choose the wrong magnetic order, or give one to a crystal that really has none."], "caution": "The crystal's structure or ground state is in some doubt; see the notes after the results.", "structure": {"cell": {"a": 5.24, "c": 7.568}, "sites": [["Ca", "4d", 0, 0.5, 0.25], ["Ni", "2a", 0, 0, 0], ["Co", "2b", 0, 0, 0.5], ["O", "4e", 0, 0, 0.2584], ["O", "8h", 0.1883, 0.3072, 0]], "relaxed_in": "r²SCAN+U (U = 2.4 eV on Ni and 2.3 eV on Co)", "starting_structure": "a calculated one from the Alexandria database"}, "values": {"unscreened_plasma_energy_of_free_electrons_eV": 2.49, "least_unscreened_plasma_energy_over_polarisations_eV": 1.75, "polarisation_of_plasmon_and_onset": "along c", "lowest_plasmon_eV": 3.74, "interband_onset_eV": null, "width_of_clear_window_above_plasmon_eV": 0.0, "reflectance_percent": {"450 nm": 47, "550 nm": 46, "633 nm": 42, "650 nm": 43}, "permittivity_at_633_nm": {"ε1": 1.3, "ε2": 11}, "interband_ε2": {"0.5 eV": 20, "0.75 eV": 16, "1 eV": 18, "1.25 eV": 14, "1.5 eV": 9.4, "2 eV": 11, "3 eV": 4.3, "5 eV": 1.5}, "colour_CIELAB": {"L*": 73, "a*": -4, "b*": -2, "C*": 5}, "sunlight_absorbed_by_an_opaque_piece_percent": 54, "daylight_through_a_10_nm_film_percent": 37, "width_of_hyperbolic_range_eV": 0.0, "absorption_of_a_small_sphere_in_water_um2_per_um3": {"400 to 700 nm": 33, "700 to 1350 nm": 9.8}, "mean_interband_ε2_from_800_to_2500_nm": 16}, "ground_state": {"method": "r²SCAN+U", "program": "dft", "energy_above_hull_meV_per_atom": 114, "magnetic_order": "ferromagnetic"}, "notes_on_the_results": {"notes": ["The free electrons' plasma energy is 2.49 eV (1.7 across c and 3.5 along c). The plasmon is given for light polarised along c, where the crystal conducts best. That polarisation's ε₁ first rises through zero at 1.09 eV, but with an ε₂ of 7.1 that is too damped to count as a plasmon. The lowest zero that is sharp, or has little loss, is the plasmon at 3.74 eV. By axis, the lowest plasmons are: none under 8 eV (a zero at 0.28 eV is too damped) across c and 3.74 eV (a zero at 1.09 eV is too damped) along c.", "Up to 8 eV, the mean ε₂ of the transitions between bands has local peaks of 12 at 2.2 eV and 2.9 at 5.5 eV. For light polarised along c, the ε₂ of the transitions between bands is already over 1 at 0.3 eV, the lowest energy that is looked at, so no onset is given. It is over 1 at the plasmon, so no clear window, in which it would stay under 1, opens there.", "At 633 nm, depending on the polarisation, it reflects 41% across c and 46% along c, a contrast of 5 points.", "Between 0.5 and 5 eV, a small sphere of it in water absorbs with its most prominent peak at 3.14 eV, where its cross-section for each volume is 75 μm² per μm³ and ε is −2.7 + 2.6i for the polarisation that absorbs most. The sphere's plasmon needs ε₁ near −3.5 and a small ε₂.", "From 0.3 eV, the lowest energy that is looked at, to 1.08 eV, ε₁ is negative for one polarisation and positive for another, and that is the widest of several such stretches. But to count as hyperbolic it has to be larger in size than ε₂ in both, and no such range is 0.05 eV wide. Within that stretch it comes nearest at 0.43 eV, where ε is 15 + 24i across c and −62 + 28i along c.", "The remaining notes are on the crystal's structure and ground state.", "The Ni and Co ions lie on a symmetry axis and, by a rough count from the net moment, may have their d level partly filled, and no run started from a Jahn–Teller distortion that alternates from ion to ion. So r²SCAN+U could have missed a gap that needs such a distortion, or an order of the orbitals or charges.", "The crystal comes out as a metal with its U, which suits insulators: a U favours moments, and an order of charges or orbitals that would open a gap can be missed."]}, "run_times": {"this_property": ["r²SCAN+U single point with independent-particle optics (10 atoms, 10×10×10 k-mesh, 104 bands, k·p interpolation between the k-points, spin-polarised): 65 s on 16 vCPUs (AMD EPYC)."]}}